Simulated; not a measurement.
{"formula": "NbSn2", "space_group": "Fddd", "property": "lattice thermal conductivity", "of": {"temperature_K": 300}, "method": {"name": "the phonons' Boltzmann equation with three-phonon, four-phonon and isotope scattering but none by electrons, and wave-like tunnelling between branches, on forces from r²SCAN", "program": "The DFT code, phono3py 4.13 and FourPhonon 1.3, with our own scripts for the force constants", "known_error": "In our test on six metals, against the lattice's part in published calculations that have the electrons' scattering, three came within 15% and three were about 2 to 4 times too high, and four carbides and nitrides that we checked for their high values were 4 to 9 times too high."}, "notes": ["The conductivity is a mean over directions, for the perfect lattice as it is at 0 K, whether or not that survives to this temperature.", "The force constants were fitted to the forces in 118 randomly displaced supercells, without the long-range forces of Born charges, which need a gap.", "In r²SCAN the crystal has no gap, or one of under 0.1 eV. Heat that electrons carry, which is most of a good metal's, is left out, and so is their scattering of phonons. In our test, InAs, InSb and black phosphorus, whose calculated gaps are under 0.1 eV, came within 13% of their measured conductivities. Cu, TiC and θ-TaN came within 15% of the lattice's part in published calculations that have that scattering, but W was 4 times as high. Al was about 2 to 3.5 times as high as published even without it. TiN, HfN, TaC and NbC, which were checked for their high values, were 4 to 9 times as high as published lattice parts.", "The strongest bonds set the cubic forces' share, which says little of a loosely held atom.", "The carriers' medians are weighted by the heat that each mode carries, and that of the free path needn't be the product of the other two. These medians follow whichever modes still carry the heat, so more scattering can raise them.", "Branches are counted from the lowest at each wavevector.", "The phonons' mesh has 660 wavevectors, and a listed mode's share of the heat is that of all its equivalent wavevectors together. The modes nearest Γ also stand for the longer waves that the mesh misses, so their shares, and those of the lowest frequencies, depend on the mesh.", "Tunnelling between branches is in the conductivity, and is left out of the shares of the heat and of the medians. Tunnelling isn't calculated again for any figure in grains, with one isotope or without four-phonon scattering.", "The grains' walls are taken to scatter every phonon.", "The heat capacity and the diffusivity too are the vibrations' alone.", "The supercells' electrons are smeared by 0.2 eV, which weakens any anomaly that comes from the Fermi surface.", "Wavevectors q are in the reciprocal axes of the conventional cell.", "The values leave out spin–orbit coupling."], "caution": "Some of these results are doubtful; see the notes after them.", "structure": {"origin_choice": 2, "cell": {"a": 5.701, "b": 9.873, "c": 19.209}, "sites": [["Nb", "16g", 0.125, 0.125, 0.2523], ["Sn", "16f", 0.125, 0.2934, 0.125], ["Sn", "16g", 0.125, 0.125, 0.5421]], "relaxed_in": "r²SCAN", "starting_structure": "a measured one from the Crystallography Open Database"}, "values": {"conductivity_W_per_m_K": 2.2, "conductivity_by_axis_W_per_m_K": {"a": 2.2, "b": 2.5, "c": 1.9}, "isotopically_pure_conductivity_W_per_m_K": 2.2, "conductivity_in_100_nm_grains_W_per_m_K": 1.5, "lattice_thermal_diffusivity_mm2_per_s": 1.3, "isochoric_heat_capacity_MJ_per_m3_K": 1.77, "heat_carriers": {"median_free_path_nm": 37, "median_speed_km_per_s": 2.3, "median_lifetime_ps": 15, "percent_of_heat_capacity_that_carries_half_the_heat": 0.45}, "frequency_below_which_heat_is_carried_cm-1": {"50%": 34, "90%": 176}, "percent_of_heat_by_frequency_cm-1": {"0 to 25": 32, "25 to 50": 31, "50 to 75": 7, "75 to 100": 3, "100 to 125": 6, "125 to 150": 5, "150 to 175": 5, "175 to 200": 5, "200 to 225": 5, "over 225": 1}, "percent_of_heat_by_branch": {"1": 23, "2": 26, "3": 15, "4": 2, "5": 2, "6": 1, "7 to 36": 30}, "modes_that_carry_the_most_heat": [{"branch": 2, "at": "q = (0, 0, 1/3)", "equivalent_wavevectors": 2, "frequency_cm-1": 15, "speed_km_per_s": 2.6, "lifetime_ps": 140, "percent_of_heat": 3.9}, {"branch": 1, "at": "q = (1/11, 0, 0)", "equivalent_wavevectors": 2, "frequency_cm-1": 13, "speed_km_per_s": 2.5, "lifetime_ps": 140, "percent_of_heat": 3.3}, {"branch": 3, "at": "q = (1/11, 0, 0)", "equivalent_wavevectors": 2, "frequency_cm-1": 23, "speed_km_per_s": 4.2, "lifetime_ps": 45, "percent_of_heat": 2.9}, {"branch": 1, "at": "q = (1/11, 1/5, 1/3)", "equivalent_wavevectors": 8, "frequency_cm-1": 25, "speed_km_per_s": 2.3, "lifetime_ps": 38, "percent_of_heat": 2.8}, {"branch": 3, "at": "q = (0, 1/5, 0)", "equivalent_wavevectors": 2, "frequency_cm-1": 31, "speed_km_per_s": 4.3, "lifetime_ps": 27, "percent_of_heat": 2.5}, {"branch": 1, "at": "q = (0, 0, 1/3)", "equivalent_wavevectors": 2, "frequency_cm-1": 12, "speed_km_per_s": 2.2, "lifetime_ps": 130, "percent_of_heat": 2.5}, {"branch": 2, "at": "q = (1/11, 0, 1/3)", "equivalent_wavevectors": 4, "frequency_cm-1": 20, "speed_km_per_s": 2.5, "lifetime_ps": 58, "percent_of_heat": 2.4}, {"branch": 2, "at": "q = (1/11, 0, 0)", "equivalent_wavevectors": 2, "frequency_cm-1": 14, "speed_km_per_s": 2.5, "lifetime_ps": 100, "percent_of_heat": 2.4}], "heat_capacity_weighted_anharmonic_linewidth_percent_of_frequency": 6.8, "that_linewidth_without_four_phonon_scattering_percent": 4.5, "cubic_forces_at_classical_thermal_displacements_percent_of_harmonic": 15, "four_phonon_percent_of_heat_carrying_phonons_scattering": 12, "tunnelling_percent_of_conductivity": 11}, "ground_state": {"method": "r²SCAN", "program": "dft", "energy_above_hull_meV_per_atom": 0, "magnetic_order": "none"}, "notes_on_the_results": {"notes": ["Its phonons live so long that scattering by electrons, which is left out, may well dominate. So the conductivity may be several times too high, and fall too fast with temperature.", "The conductivity would be 20% higher without four-phonon scattering, and 2% higher in the relaxation-time approximation.", "Our own correction for the longest sound waves, which phono3py's mesh samples poorly, gives 15% of the conductivity.", "At 300 K its phonons are strongly damped. Heat then also shifts their frequencies, which is left out, and can change the value by a third or more.", "A separate calculation of its harmonic spectrum, by frozen waves, found no imaginary mode at its own wavevectors.", "The remaining notes are on the crystal's structure and ground state.", "Only estimates put some other structures of this formula higher, so one may still be lower. They rest on stored DFT results in the DFT code's r²SCAN+rVV10, shifted by a fit to the scale of the DFT code's r²SCAN. Only the shift depends on structures that a learned potential relaxed."]}, "run_times": {"this_property": ["Drawing of randomly displaced supercells: 1 s on 4 vCPUs (AMD EPYC).", "r²SCAN single point, 122 runs: from 13 s (36 atoms, 20 k-points) to 1.8 min (60 atoms, 48 k-points) on 16 vCPUs (AMD EPYC), summing to 77 min.", "phono3py and FourPhonon, phonon Boltzmann transport with three-phonon scattering and randomly sampled four-phonon processes, after a fit of force constants to given forces (12 atoms, 660 three-phonon q-points): 3.0 min on 16 vCPUs (AMD EPYC).", "Together these used 21 vCPU-hours."]}}